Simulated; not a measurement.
{"formula": "C7H5F2NO2", "space_group": "P2_12_12_1", "property": "Bader charges", "method": {"name": "r²SCAN+rVV10, with Bader's analysis of the density", "program": "our DFT code", "known_error": "In our tests on over 100 crystals, our DFT code's and VASP's mean charges of an element differed by 0.01 e in the median, and by about 0.3 e at most, in perchlorates, where our DFT code's match a calculation with all the electrons."}, "notes": ["Sites are numbered by element in the order of the structure's list, and are given only where an element's atoms differ by 0.05 e or more.", "A Bader charge is not an oxidation state: in a salt it's usually smaller, and in an alloy it also counts how the atoms share the space.", "Our own script averages the atoms' charges, and gives any maximum of the density on a bond between two like atoms of a non-metal or metalloid to those atoms.", "The remaining notes are on the crystal's structure and ground state.", "In a crystal of molecules, the gap in r²SCAN+rVV10 was typically 35 to 45% narrower than by G₀W₀ in our tests."], "caution": "The crystal's structure or ground state is in some doubt; see the notes after the results.", "values": {"mean_charges_e": {"C": 0.38, "H": 0.3, "O": -1.01, "N": -0.75, "F": -0.69}, "charges_of_unlike_sites_e": {"C1": 0.54, "C2": 0.01, "C3": 0.0, "C4": 0.54, "C5": 0.03, "C6": 0.01, "C7": 1.51, "H1": 0.64, "H2": 0.1, "H3": 0.1, "H4": 0.15, "H5": 0.51, "O1": -1.25, "O2": -0.78}, "mean_basin_volumes_Å3": {"C": 9.5, "H": 4.4, "O": 15.2, "N": 11.8, "F": 16.1}}, "structure": {"cell": {"a": 5.053, "b": 5.439, "c": 23.953}, "sites": [["C", "4a", 0.0328, 0.1201, 0.1493], ["C", "4a", -0.0244, 0.4509, 0.3936], ["C", "4a", 0.1388, 0.7319, 0.8499], ["C", "4a", 0.1512, 0.6136, 0.3079], ["C", "4a", 0.1523, 0.5627, 0.8068], ["C", "4a", 0.1759, 0.2739, 0.3931], ["C", "4a", 0.2083, 0.1019, 0.4406], ["H", "4a", -0.044, 0.7401, 0.5148], ["H", "4a", -0.0164, 0.8689, 0.8505], ["H", "4a", 0.0124, 0.5641, 0.7725], ["H", "4a", 0.1674, 0.9659, 0.0728], ["H", "4a", 0.2001, 0.5738, 0.0473], ["O", "4a", 0.0683, 0.9617, 0.9574], ["O", "4a", 0.0017, 0.9183, 0.5166], ["N", "4a", -0.0141, 0.0199, 0.4641], ["F", "4a", 0.1338, 0.7812, 0.267], ["F", "4a", 0.2188, 0.2963, 0.15]], "relaxed_in": "r²SCAN+rVV10", "starting_structure": "a measured one from the Crystallography Open Database"}, "ground_state": {"method": "r²SCAN+rVV10", "program": "our DFT code", "energy_above_hull_meV_per_atom": 380, "magnetic_order": "none"}, "notes_on_the_results": {"notes": ["The remaining notes are on the crystal's structure and ground state.", "The crystal's relaxation moved far from the starting structure.", "Its volume ends 10% smaller and its cell's c ends 9% shorter than in the measured structure from which it began. The calculation leaves out thermal and zero-point expansion."]}, "run_times": {"this_property": ["Our DFT code, r²SCAN+rVV10 single point with Bader charges (68 atoms, 60 k-points): 68 s on 16 vCPUs (Intel Xeon)."]}}